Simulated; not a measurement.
{"formula": "Na2BaFeV2O8", "space_group": "C2/m", "property": "dielectric response", "method": {"name": "r²SCAN+U (U = 2.5 eV on Fe and 1 eV on V) finite displacements for the vibrations and the Born charges, by forces and Berry phases, and HSE06 perturbation theory for the electronic permittivity, at 0 K, in its magnetic order", "program": "dft", "known_error": "In our tests of this method on magnetic insulators in which HSE06 gave a value, most of them with a U, the electronic permittivity was typically 5% from the measured one (12 crystals, whose mean errors reached 10%), and the static one typically 7% (15, many measured at room temperature, whose mean errors reached 21%)."}, "notes": ["Perturbation theory here doesn't take r²SCAN with spin, so the electronic permittivity is HSE06's, on the same structure.", "The indices and the reflectance, at normal incidence, hold well below the gap and above the vibrations, and the polarisability is by Clausius and Mossotti's relation. A single permittivity is a mean over directions, and the single index and the reflectance follow from the mean electronic permittivity. The principal indices are listed lowest first, and the birefringence is their spread.", "Tensors have x along a and y in the plane of a and b, and a Born tensor is that of the atom at its site's listed position, with a row for each direction of the field. An element's sites are numbered in the structure's order.", "The listed frequencies are harmonic, at Γ and transverse, with each degenerate set given once, and a negative one is imaginary. Stability away from Γ wasn't calculated.", "The remaining notes are on the crystal's structure and ground state.", "In our tests on oxides, the gap in r²SCAN with a U missed measured ones by 0.5 eV on average, and was about as often too wide as too narrow.", "r²SCAN+U can choose the wrong magnetic order, or give one to a crystal that really has none.", "With a U, an order of the d orbitals can distort a crystal far more than it really does."], "caution": "The crystal's structure or ground state is in some doubt; see the notes after the results.", "values": {"static_permittivity": null, "electronic_permittivity": 3.61, "ionic_permittivity": null, "refractive_index": 1.9, "principal_refractive_indices": [1.855, 1.911, 1.93], "birefringence": 0.075, "reflectance_below_the_gap": 0.096, "electronic_polarisability_Å3_per_formula_unit": 21.3, "static_permittivity_tensor": null, "electronic_permittivity_tensor": [[3.71, 0, -0.05], [0, 3.65, 0], [-0.05, 0, 3.45]], "born_charges_e": [{"site": "Na", "mean": 1.19, "tensor": [[1.12, 0, 0], [0, 1.12, 0], [-0.01, 0, 1.34]]}, {"site": "Ba", "mean": 2.74, "tensor": [[2.82, 0, -0.04], [0, 2.79, 0], [-0.02, 0, 2.61]]}, {"site": "Fe", "mean": 2.78, "tensor": [[2.54, 0, 0.29], [0, 3.05, 0], [0.19, 0, 2.75]]}, {"site": "V", "mean": 3.48, "tensor": [[3.65, 0, 0.05], [0, 3.63, 0], [0.02, 0, 3.15]]}, {"site": "O1", "mean": -1.85, "tensor": [[-3.25, 0, 0.64], [0, -0.91, 0], [0.5, 0, -1.39]]}, {"site": "O2", "mean": -1.67, "tensor": [[-1.04, 0, 0.06], [0, -1.06, 0], [0.03, 0, -2.9]]}, {"site": "O3", "mean": -1.95, "tensor": [[-1.58, -1.08, -0.44], [-1.05, -2.85, -0.72], [-0.31, -0.51, -1.43]]}], "infrared_active_frequencies_cm-1": [-29, 31, 44, 63, 63, 151, 156, 158, 194, 214, 221, 272, 328, 330, 379, 381, 390, 806, 823, 862, 887], "permittivity_that_each_adds": null, "other_optical_frequencies_cm-1": [-133, -115, 67, 69, 99, 107, 162, 171, 231, 266, 346, 368, 390, 416, 624, 805, 875, 906], "highest_polar_longitudinal_frequency_cm-1": 951}, "structure": {"cell": {"a": 9.767, "b": 5.564, "c": 7.066, "beta": 90.02}, "sites": [["Na", "4i", 0.3366, 0, 0.6624], ["Ba", "2a", 0, 0, 0], ["Fe", "2c", 0, 0, 0.5], ["V", "4i", 0.333, 0, 0.2273], ["O", "4i", 0.1692, 0, 0.3132], ["O", "4i", 0.335, 0, 0.9883], ["O", "8j", 0.085, 0.2517, 0.683]], "relaxed_in": "r²SCAN+U (U = 2.5 eV on Fe and 1 eV on V)", "starting_structure": "a measured one from the Crystallography Open Database"}, "ground_state": {"method": "r²SCAN+U", "program": "dft", "energy_above_hull_meV_per_atom": 0, "magnetic_order": "ferromagnetic", "kind_of_order_is_decided_in_this_method": false}, "notes_on_the_results": {"notes": ["The static permittivity is too unsure to count as a result. A vibration at Γ is imaginary, at 133i cm⁻¹, so in r²SCAN+U the crystal would distort, unless zero-point motion or heat holds it. The ions' response holds only at a minimum. Moving the atoms along the vibration at 133i cm⁻¹ would lower the space group to P-1. From the electrons and the real vibrations alone, the static permittivity would be 28.3 along b, and from 7.77 to 35.5 in the plane of a and c, with a mean of 23.9. That leaves out a polar vibration that came out imaginary or at zero, so a real crystal's value may be far higher for a field along that vibration's dipole.", "The lowest optical vibration's kinetic energy is 68% O and 31% V, and the highest one's 73% O and 27% V.", "By site, the lowest vibration's kinetic energy is 59% O3 and 31% V.", "The structure's symmetry forbids piezoelectricity.", "For comparison, the crystal was relaxed again and calculated wholly in PBEsol, with a U of 3.5 eV on Fe and 2.4 eV on V. Its volume there is 1.0% smaller. Its gap on the k-mesh is then 1.69 eV. That gives a mean electronic permittivity of 4.08 and no firm static one, with the lowest vibration at 107i cm⁻¹. That relaxation, and any run in PBEsol with phonons or Berry phases, count in this record's times, but not in its values.", "The remaining notes are on the crystal's structure and ground state.", "The crystal's structure is within 0.1 Å of space group P-3m1.", "The crystal's relaxation began in space group P-3m1 with 14 atoms in the primitive cell, and didn't keep that symmetry.", "The magnetic order is undecided, since the lowest states are too close to rank with confidence.", "The gap depends on the order: in r²SCAN+U and on the same k-points, another state, with opposed spins and no net moment, has a gap that is 0.07 eV wider."]}, "run_times": {"this_property": ["r²SCAN+U finite-difference Γ-point phonons with their ground state (14 atoms, 90 k-points, spin-polarised): 3.5 min on 16 vCPUs (AMD EPYC).", "r²SCAN+U single point with Berry-phase polarisation, 27 runs (14 atoms, 144 k-points, spin-polarised): 9 to 65 s each on 16 vCPUs, summing to 14 min.", "HSE06 single point (14 atoms, 24 k-points, spin-polarised): 92 s on 16 vCPUs (Intel Xeon).", "HSE06 DFPT permittivity and Born charges with their ground state (14 atoms, 24 k-points, further k-points of its own for the field's response, spin-polarised): 5.9 min on 16 vCPUs (Intel Xeon).", "PBEsol+U single point, 4 runs (14 atoms, spin-polarised): from 9 s (36 k-points, light settings) to 26 s (48 k-points) on 4 vCPUs (AMD EPYC), summing to 58 s.", "PBEsol+U search for the lowest filling of the orbitals, 2 runs (14 atoms, 18 k-points, spin-polarised, light settings): 8 to 31 s each on 4 vCPUs (AMD EPYC).", "PBEsol+U relaxation, 2 runs (14 atoms, spin-polarised): 12 s (48 k-points, 8 steps) and 16 s (240 k-points, 2 steps) on 16 vCPUs (AMD EPYC).", "PBEsol+U single point with band energies, 2 runs (14 atoms, 240 k-points, spin-polarised): 11 s (bands at 16 k-points) and 20 s (bands at 88 k-points) on 16 vCPUs (AMD EPYC).", "PBEsol+U DFPT Γ-point phonons, permittivity and Born charges with their ground state (14 atoms, 90 k-points, spin-polarised): 9.7 min on 16 vCPUs (Intel Xeon).", "Together these used 9.6 vCPU-hours."]}}